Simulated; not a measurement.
{"formula": "Gd3O4Br", "space_group": "Cmcm", "property": "refractive index and optical absorption", "method": {"name": "r²SCAN by independent particles, moved to HSE06's gap, without excitons, local fields, phonons or spin–orbit coupling", "program": "dft", "known_error": "We have no test on magnets, and in our tests on 54 other crystals with direct gaps over 1.2 eV, it missed the refractive index measured below the gap by 3% on average."}, "notes": ["In a magnet one shift for all transitions is crude, and those within an ion's own shell, which colour many such crystals, are missing. r²SCAN misplaces the f levels of Gd, so the transitions from or to them are unreliable.", "The remaining notes are on the crystal's structure and ground state.", "The gap in r²SCAN is typically 20 to 30% too narrow, by our tests.", "r²SCAN can choose the wrong magnetic order, or give one to a crystal that really has none."], "structure": {"cell": {"a": 4.108, "b": 11.934, "c": 11.815}, "sites": [["Gd", "4c", 0, 0.3807, 0.25], ["Gd", "8f", 0, 0.3168, 0.6025], ["O", "4c", 0, 0.5652, 0.25], ["O", "4c", 0, 0.8053, 0.25], ["O", "8f", 0, 0.2692, 0.09], ["Br", "4a", 0, 0, 0]], "relaxed_in": "r²SCAN", "starting_structure": "a calculated one, made by putting other elements into a structure from the Materials Project or the Crystallography Open Database and relaxing it with the learned potential PET-OMat"}, "values": {"refractive_index_at_long_wavelengths": 1.96, "electronic_permittivity": 3.84, "refractive_index_at_589_nm": 1.99, "refractive_index_at_589_nm_by_polarisation": {"along a": 2.0, "along b": 1.99, "along c": 2.0}, "birefringence_at_long_wavelengths": 0.007, "birefringence_at_589_nm": 0.009, "abbe_number": 39, "onset_of_direct_absorption_at_1_per_μm_eV": 5.79, "onset_above_band_gap_eV": 0.29, "onset_of_direct_absorption_at_10_per_μm_eV": 6.04, "direct_absorption_at_589_nm_per_μm": 0, "efficiency_of_an_ideal_solar_cell_0.5_μm_thick_by_direct_absorption_percent": 0.0}, "ground_state": {"method": "r²SCAN", "program": "dft", "energy_above_hull_meV_per_atom": 0, "magnetic_order": "antiferromagnetic"}, "notes_on_the_results": {"notes": ["Every transition is moved up by 0.99 eV, which makes the least direct gap 5.50 eV, as in HSE06. That is also its band gap.", "The transition across r²SCAN's least direct gap, at Γ, is weak: its Kane energy 2|p|²/m is 0.02 eV, as a mean over polarisations (0.07 along a, 0.00 along b and 0.00 along c). The first transition at that point whose mean Kane energy is 1 eV or more lies 0.23 eV higher.", "Some polarisation reaches 1 per μm at 5.74 eV, and at 5.94 eV all of them do, a spread of 0.19 eV. By axis, it is first reached at 5.86 eV along a, 5.94 eV along b and 5.74 eV along c.", "Up to 13 eV, the mean ε₂, smoothed by 0.1 eV, has peaks of 3.1 at 6.6 eV and 6.1 at 9.8 eV.", "The onsets share the error of HSE06's gap. In our tests on crystals other than halides to which it gave 4 to 6 eV, HSE06 missed 14 measured band gaps by 0.4 eV on average, nearly always too narrow, and 28 edges of absorption by as much, either way."]}, "run_times": {"this_property": ["HSE06 single point with band energies (16 atoms, 24 k-points, bands at 6 k-points, spin-polarised): 1.7 min on 16 vCPUs (Intel Xeon).", "r²SCAN single point with independent-particle optics (16 atoms, 180 k-points, 90-point k-mesh for the optics, 215 bands, k·p interpolation between the k-points, spin-polarised): 3.6 min on 16 vCPUs (Intel Xeon).", "r²SCAN single point with independent-particle optics (16 atoms, 180 k-points, 1 k-point for the optics, 107 empty bands, spin-polarised): 2.4 min on 16 vCPUs (Intel Xeon).", "Together these used 2.1 vCPU-hours."]}}